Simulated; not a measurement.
{"formula": "Cs2CuF5", "space_group": "P4/mmm", "property": "Bader charges", "method": {"name": "r²SCAN, with Bader's analysis of the density", "program": "our DFT code", "known_error": "In our tests on over 100 crystals, our DFT code's and VASP's mean charges of an element differed by 0.01 e in the median, and by about 0.3 e at most, in perchlorates, where our DFT code's match a calculation with all the electrons."}, "notes": ["Sites are numbered by element in the order of the structure's list, and are given only where an element's atoms differ by 0.05 e or more.", "A Bader charge is not an oxidation state: in a salt it's usually smaller, and in an alloy it also counts how the atoms share the space.", "Our own script averages the atoms' charges, and gives any maximum of the density on a bond between two like atoms of a non-metal or metalloid to those atoms.", "The remaining notes are on the crystal's structure and ground state.", "r²SCAN can choose the wrong magnetic order, or give one to a crystal that really has none."], "caution": "The crystal's structure or ground state is in some doubt; see the notes after the results.", "values": {"mean_charges_e": {"Cs": 0.93, "Cu": 1.73, "F": -0.72}, "charges_of_unlike_sites_e": {"F1": -0.68, "F2": -0.73}, "mean_basin_volumes_Å3": {"Cs": 33.7, "Cu": 7.1, "F": 14.9}}, "structure": {"cell": {"a": 6.574, "c": 3.917}, "sites": [["Cs", "2e", 0, 0.5, 0.5], ["Cu", "1a", 0, 0, 0], ["F", "1b", 0, 0, 0.5], ["F", "4j", 0.202, 0.202, 0]], "relaxed_in": "r²SCAN", "starting_structure": "a calculated one from the Alexandria database"}, "ground_state": {"method": "r²SCAN", "program": "our DFT code", "energy_above_hull_meV_per_atom": 0, "magnetic_order": "antiferromagnetic"}, "notes_on_the_results": {"notes": ["The basins leave out 12% of the cell, where the density is under 0.001 electrons per bohr³.", "The remaining notes are on the crystal's structure and ground state.", "Without a U, the gap in r²SCAN of a compound with moments on an open d shell can be several times too narrow."]}, "run_times": {"this_property": ["Our DFT code, r²SCAN single point with Bader charges (16 atoms, 5×5×5 k-mesh, spin-polarised): 70 s on 4 vCPUs (Intel Xeon)."]}}